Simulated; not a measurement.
{"material": "amorphous Ga₂₈Se₇₂", "family": "selector and phase-change alloys", "design": {"base": "Se", "second": "Ga", "second_percent": 28, "third": null, "third_percent": 0, "fourth": null, "fourth_percent": 0}, "nominal_atomic_percent": {"Ga": 28.0, "Se": 72.0}, "method": "One cell of this glass. A learned potential (a NEP) made a melt of about 100 atoms at 1400 K. The DFT code then cooled it on r²SCAN+rVV10's own forces, from 1200 to 300 K at 14 K/ps under 0.3 GPa, at Γ, with large-core PAW datasets, a cutoff of 300 eV, a smearing of 0.15 eV, steps of 10 fs and a loose convergence of the electrons. It then relaxed the atoms and the volume at 0 K, with its usual datasets. One cell's values scatter about the glass's. The load was chosen to bring six trial glasses near their measured densities when a learned potential cooled them. So fast a quench leaves more disorder than a real glass has, and the composition may really crystallise or unmix. The DFT code calculated the cells in r²SCAN+rVV10 at Γ, without spin. A cell counts as relaxed if no force is over 0.15 eV/Å. A learned potential proposes how the ions follow a strain or a field, and directions in which it slides are pinned. That can leave one cell's modulus a fifth too high. The moduli are Voigt's averages, an upper bound. Neighbours are counted within 0.4 Å of the sum of their covalent radii but not across four-membered rings, and their means are over the atoms. The mean bond length averages each kind of bond's median. The formation energy is from the elements' crystals, in the same build and at the same cutoff but on their own k-meshes, with no correction. The electrons' responses are plain r²SCAN's. ε∞ and the Born charges are by perturbation theory, on a shifted 2×2×2 mesh. The spectrum is the DFT code's, of independent electrons on a 2×2×2 mesh, with the empty bands raised by HSE06's shift. Tauc's line is fitted where α is 100,000 to 400,000 per cm. The index is at 1550 nm, from that spectrum alone. The index leaves out the defects' absorption, below the Tauc gap or under 0.25 eV in r²SCAN. From that cut up to the foot of the range of Tauc's fit, or to 0.2 eV above the cut if that is higher, ε₂ is capped by a curve of Tauc's form, (1 − cut/E)², which is scaled to meet the spectrum there, so that ε₂ falls to zero with no step. That shape is a choice. The cut, and the share of ε₂ that the cap keeps, are the whole glass's. A nearly gapless cell's index can be a fifth from the others'. In plain r²SCAN this cell's gap is 0.63 eV at Γ, but 0.54 eV on the spectrum's mesh, so a gap at Γ overstates its band gap.", "check_against_measurements": "None of these values has been checked against measurements.", "atoms_in_the_cell": {"Ga": 28, "Se": 72}, "density_g_per_cm3": 4.521, "youngs_modulus_gpa": null, "mean_coordination": 2.9, "mean_bond_length_angstrom": 2.424, "formation_energy_ev_per_atom": -0.375, "static_dielectric_constant": 11.177, "refractive_index": 2.593, "tauc_gap_ev": 1.679, "bulk_modulus_gpa": null, "shear_modulus_gpa": null, "electronic_dielectric_constant": 7.259, "hse06_gap_between_levels_at_gamma_ev": 1.112, "failures": [], "structure_relaxed_by_dft": {"cubic_cell_side_angstrom": 14.103, "positions_angstrom": {"Ga": [[1.652, 3.349, 0.732], [6.666, 11.9, 7.736], [13.447, 12.265, 6.776], [3.948, 3.523, 9.812], [1.817, 6.36, 10.235], [2.44, 3.413, 6.063], [13.501, 8.817, 11.457], [7.292, 11.577, 4.271], [2.883, 8.259, 13.702], [13.542, 1.504, 6.601], [0.344, 6.12, 1.49], [9.221, 8.347, 2.958], [9.755, 1.682, 11.349], [11.284, 10.14, 9.654], [13.139, 8.134, 7.55], [12.431, 4.897, 6.166], [7.696, 4.796, 10.241], [3.865, 5.613, 2.197], [6.974, 5.122, 4.583], [6.766, 1.218, 8.999], [6.383, 8.062, 3.974], [10.31, 10.427, 12.668], [10.196, 10.491, 6.134], [5.356, 6.868, 10.705], [10.287, 2.967, 8.074], [5.752, 10.251, 12.992], [12.966, 8.653, 3.809], [8.25, 12.428, 11.168]], "Se": [[4.647, 2.122, 2.862], [13.575, 6.947, 5.532], [2.606, 5.216, 4.36], [1.82, 4.018, 10.602], [7.476, 0.622, 11.306], [4.943, 11.414, 11.026], [11.499, 3.555, 4.428], [11.015, 8.434, 11.479], [7.692, 13.951, 7.329], [6.733, 13.807, 1.074], [13.717, 10.748, 9.791], [2.668, 1.174, 5.363], [5.196, 7.878, 13.071], [13.848, 4.459, 13.974], [4.358, 1.306, 9.017], [10.646, 12.126, 10.852], [11.202, 1.392, 9.547], [11.118, 12.479, 6.953], [4.684, 8.219, 5.604], [0.655, 12.349, 4.607], [6.172, 6.116, 2.475], [0.43, 10.139, 7.553], [8.943, 13.745, 1.863], [10.835, 5.236, 7.866], [4.58, 11.175, 0.8], [6.121, 1.545, 4.585], [9.549, 4.106, 11.754], [7.232, 9.833, 2.563], [8.901, 13.289, 4.177], [5.096, 12.54, 4.168], [0.283, 3.713, 7.22], [4.514, 3.792, 7.328], [2.397, 7.566, 1.878], [2.486, 11.589, 11.752], [7.974, 3.005, 4.407], [10.759, 8.738, 7.775], [1.895, 0.963, 0.764], [3.606, 7.535, 9.267], [7.754, 10.257, 6.274], [5.968, 1.91, 0.895], [11.799, 10.849, 0.338], [7.602, 7.141, 9.978], [8.523, 7.051, 4.905], [0.204, 13.993, 8.129], [1.851, 13.821, 11.598], [3.728, 4.375, 0.228], [5.551, 4.454, 11.356], [13.597, 10.874, 12.92], [13.59, 6.922, 9.558], [7.164, 10.793, 9.836], [0.487, 1.005, 4.443], [12.658, 1.856, 1.52], [5.541, 5.903, 6.443], [11.123, 1.8, 5.973], [10.393, 0.427, 13.255], [12.646, 7.574, 1.751], [0.848, 4.269, 3.051], [11.923, 0.021, 2.925], [7.825, 3.324, 8.309], [12.701, 0.742, 13.574], [9.201, 7.629, 0.713], [8.031, 11.162, 13.296], [8.628, 4.142, 13.989], [3.382, 0.796, 13.041], [0.863, 9.852, 4.37], [4.286, 11.51, 7.669], [3.94, 10.925, 5.429], [1.114, 7.335, 12.427], [2.418, 10.708, 0.069], [13.319, 12.336, 2.618], [10.206, 5.482, 0.907], [10.863, 9.924, 3.849]]}}, "notes_on_the_results": {"why_null": "Values of youngs_modulus_gpa, bulk_modulus_gpa and shear_modulus_gpa that aren't known to be sound are left out."}, "run_times": ["melt and quench on a learned NEP in LAMMPS, and an anneal on PET-MAD-S 1.6, of which only 4 hot melts are used here, 6 runs (100 atoms): 808 to 956 s each on 4 vCPUs (AMD EPYC, Intel Xeon).", "r²SCAN+rVV10 dynamics in the DFT code, for one of a quench's four stages, 16 runs (100 atoms): 177 to 235 s each on one H100.", "r²SCAN+rVV10 relaxation, 4 runs (100 atoms): 364 to 425 s each on 8 vCPUs (Intel Xeon).", "r²SCAN optical spectrum and HSE06 levels in the DFT code, 4 runs (100 atoms): 97 to 130 s each on 16 vCPUs (AMD EPYC).", "r²SCAN+rVV10 elastic constants in the DFT code, with the ions' moves proposed by the learned potential PET-MAD-S 1.6, 4 runs (100 atoms): 171 to 359 s each on 16 vCPUs (AMD EPYC, Intel Xeon).", "r²SCAN response to a field in the DFT code, 3 runs (100 atoms): 21 to 30 s each on one H100.", "r²SCAN+rVV10 force constants in the DFT code, along moves proposed by the learned potential PET-MAD-S 1.6, 3 runs (100 atoms): 134 to 177 s each on 16 vCPUs (AMD EPYC)."]}